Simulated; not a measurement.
{"formula": "Mg3ZrPd12", "space_group": "P4/mmm", "property": "relaxed structure and formation energy", "method": {"name": "r²SCAN", "program": "dft", "known_error": "On alloys and other crystals with few anions or none in our tests, it missed measured formation enthalpies by 0.05 eV per atom and volumes by 1.5% on average. Its competing phases and elements may have used any of our builds. Put on one zero, their energies agreed within 0.13 meV per atom in nine of ten, but about one magnetic run in fifty ended in another state."}, "notes": ["A learned potential took the relaxation's first steps, and DFT finished it. No distortion of lower symmetry was looked for, except any that an order of spins or orbitals brings, so the crystal may be unstable against one.", "The hull is built from a list of measured and predicted phases of these elements, in the same method. Most of those were relaxed by a learned potential and then loosely by DFT, which in a few left the potential's cell as it was.", "In our tests the cohesive energies of 22 transition metals missed by 0.4 eV per atom on average, and a compound carries its elements' errors in proportion.", "The states at the Fermi level are averaged over about 0.1 eV.", "A label such as Mg1 counts that element's sites, in the structure's order.", "The formation energy is relative to hcp Mg, ω-Zr (lower in r²SCAN than its usual form) and fcc Pd (ferromagnetic in r²SCAN, unlike the real metal; the moments lower that metal by about 10 meV per Pd atom).", "Our list of phases has no other structure of this formula, so none was compared."], "structure": {"cell": {"a": 3.97, "c": 15.648}, "sites": [["Mg", "1a", 0, 0, 0], ["Mg", "2g", 0, 0, 0.2466], ["Zr", "1b", 0, 0, 0.5], ["Pd", "1c", 0.5, 0.5, 0], ["Pd", "1d", 0.5, 0.5, 0.5], ["Pd", "2h", 0.5, 0.5, 0.248], ["Pd", "4i", 0, 0.5, 0.1236], ["Pd", "4i", 0, 0.5, 0.3734]], "relaxed_in": "r²SCAN", "before_relaxation": {"source": "a calculated one from the Alexandria database", "space_group": "P4/mmm", "cell": {"a": 4.004, "c": 15.832}, "sites": [["Mg", "1a", 0, 0, 0], ["Mg", "2g", 0, 0, 0.2461], ["Zr", "1b", 0, 0, 0.5], ["Pd", "1c", 0.5, 0.5, 0], ["Pd", "1d", 0.5, 0.5, 0.5], ["Pd", "2h", 0.5, 0.5, 0.2482], ["Pd", "4i", 0, 0.5, 0.1234], ["Pd", "4i", 0, 0.5, 0.3733]]}}, "values": {"formation_energy_eV_per_atom": -0.567, "energy_above_hull_meV_per_atom": 12, "cohesive_energy_eV_per_atom": 4.32, "band_gap_eV": 0.0, "states_at_fermi_level_per_eV_per_atom": 0.81, "unenhanced_sommerfeld_coefficient_mJ_per_K2_per_mol_of_atoms": 1.91, "density_g_per_cm3": 9.7, "volume_Å3_per_atom": 15.42, "magnetic_order": "none", "dimensions_of_bonding": 3, "is_polar": false, "nearest_neighbours_Å": {"Mg–Pd": 2.77, "Pd–Pd": 2.77, "Zr–Pd": 2.8}, "neighbours": {"Mg1 and Mg2": "12 Pd at 2.77 to 2.81 Å [cuboctahedron]", "Zr": "12 Pd (8 at 2.80 and 4 at 2.81 Å) [cuboctahedron]", "Pd1 and Pd3": "8 Pd at 2.77 to 2.79 Å and 4 Mg at 2.81 Å [cuboctahedron]", "Pd2": "8 Pd at 2.80 Å and 4 Zr at 2.81 Å [cuboctahedron]", "Pd4": "4 Mg at 2.77 Å and 8 Pd (2 at 2.77, 2 at 2.78 and 4 at 2.81 Å) [cuboctahedron]", "Pd5": "8 Pd (2 at 2.79, 2 at 2.80 and 4 at 2.81 Å), 2 Zr at 2.80 Å and 2 Mg at 2.81 Å [cuboctahedron]"}, "shortest_distances_of_other_pairs_Å": {"Mg–Mg": 3.86, "Mg–Zr": 3.96, "Zr–Zr": 3.97}, "lowest_mixture_of_other_formulas": [{"formula": "MgPd3", "space_group": "I4/mmm", "share_of_atoms": 0.5, "formation_energy_eV_per_atom": -0.471, "structure_is_from": "the Materials Project"}, {"formula": "MgZrPd6", "space_group": "P4/mmm", "share_of_atoms": 0.5, "formation_energy_eV_per_atom": -0.688, "structure_is_by_analogy": true}], "energy_above_that_mixture_meV_per_atom": 12}, "notes_on_the_results": {"notes": ["No lower state came from starting with parallel or opposed spins."]}, "run_times": {"relaxation_and_ground_state": ["The learned potential PET-MAD, first guess at the structure, which DFT may not use (16 atoms): 14 s on 4 vCPUs (Intel Xeon).", "r²SCAN single point, 3 runs (16 atoms): from 10 s (32 k-points, spin-polarised) to 18 s (243 k-points, light settings) on 4 vCPUs (AMD EPYC), summing to 38 s.", "r²SCAN single point, 19 runs: from 8 s (16 atoms, 243 k-points, spin-polarised, light settings) to 23 s (32 atoms, 98 k-points, spin-polarised, light settings) on 16 vCPUs, summing to 4.0 min.", "r²SCAN relaxation (16 atoms, 196 k-points, 5 steps): 13 s on 16 vCPUs (AMD EPYC).", "r²SCAN single point with band energies (16 atoms, 196 k-points, bands at 111 k-points): 13 s on 16 vCPUs (AMD EPYC).", "Together these used 75 vCPU-minutes."]}}